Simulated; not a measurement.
{"fragment": "CH3Br", "formula": "CH3Br", "face": "HfSi(210)", "about": "Part of a network of reactions for the thermal atomic layer deposition of HfSi on itself. The slab was cut from the crystal at rev-vdW-DF2's lattice (a = 6.878, b = 3.778, c = 5.234 Å), and is 6.0 Å thick, with its lowest 42% of atoms held and Si outermost. In rev-vdW-DF2 it had the lowest surface energy of 39 endings of 9 low-index faces that aren't polar, each in its smallest cell, at chemical potentials midway between those of the film's equilibria with its two neighbouring solids. In rev-vdW-DF2's tests of this slab with Cl, CO and an adatom, a finer k-mesh than the energies' moved an energy of adsorption by up to 0.004 eV (0.2%), a wider cell (where the site was the same) by 0.009 eV (0.5%), and more held layers by 0.07 eV (4.1%), where the percentages are of those energies' mean size.", "method": "Plane-wave PAW DFT. rev-vdW-DF2 made the structures and vibrations, from starts that learned potentials proposed, and r²SCAN+rVV10, optB88-vdW and RPBE are single points on those structures. optB88-vdW is close kin to rev-vdW-DF2, so their agreement shows little, and RPBE has no dispersion, so it binds large fragments too weakly. A star marks what is adsorbed. Each fragment is alone in its cell on a clean face, where a film that grows is crowded and rough. Energies are electronic, with no zero-point energy unless they say so. The slab is Hf24Si24, with its lowest 20 atoms held, in a cell of 1.07 nm² by 22.5 Å, with a dipole correction. Its k-mesh is 2×2 shifted for structures and 3×3 for energies, which are extrapolated from a Gaussian smearing of 0.2 eV. Each energy had a search for lower electronic states. rev-vdW-DF2's also tested for a magnet, and the other methods have spin only where it found one. Free molecules and solids were relaxed in rev-vdW-DF2 too, in cells and meshes of their own, and each method has one cutoff for them and the slab. Atoms count as bonded within 1.22 times the sum of their covalent radii plus 0.1 Å, and hollows of different stacking aren't told apart. Wavenumbers are with the slab held still, so by the reduced mass the stretch of a bond to one of its atoms is too low, by up to about half where that atom is much the lighter.", "search": "The learned potential PET-MAD relaxed 40 starts, which were made by docking it at random sites. It then tried 16 changes to the lowest. Another learned potential relaxed 96 more starts. DFT relaxed 3 of the proposed structures.", "known_errors": ["Against 9 binding energies of H, O and small molecules on Ru, Rh and Ir, derived from measurements, the mean absolute error was 0.33 eV (29% of the mean size) in rev-vdW-DF2, 0.49 (43%) in r²SCAN+rVV10, 0.33 (29%) in optB88-vdW and 0.29 (25%) in RPBE. In rev-vdW-DF2, all of them were too strong. RPBE's error is mostly that of NH₃ and two alkanes, which it binds too weakly or not at all. In rev-vdW-DF2, 7 differences between them of over 0.2 eV (0.61 on average) were 25% off, and 100% had the right sign. So rev-vdW-DF2 missed our pass mark (0.2 eV and 25%, with differences under 50% off and 85% right in sign). Trends between faces are barely tested. No measured case had a halogen, a precursor or a large ligand, or was on Mo or a compound.", "A random 75 early fragments were searched again, about three times as hard and from another seed. In rev-vdW-DF2 that found a state over 0.1 eV lower (3% of a mean formation energy) in 6 of them, by at most 0.8 eV. The larger ones among them had had about 50 to 65 starts on PET-MAD, where later ones have 112."], "adsorption_energy_eV": {"reaction": "CH3Br(g) → CH3Br*", "rev-vdW-DF2": -0.87, "r²SCAN+rVV10": -0.93, "optB88-vdW": -0.9, "RPBE": -0.31, "range": "0.62 eV, 82% of their mean size (0.06 eV without RPBE)", "signs": "agree"}, "formation_energy_eV": {"reaction": "CH4(g) + HBr(g) → CH3Br* + H2(g)", "rev-vdW-DF2": -0.11, "r²SCAN+rVV10": -0.08, "optB88-vdW": -0.17, "RPBE": 0.52, "range": "0.69 eV, 314% of their mean size (0.09 eV without RPBE)", "signs": "differ, but only by RPBE's"}, "desorption": {"about": "Whole, by detailed balance with an ideal gas, assuming that every collision sticks with no barrier, on 15 sites a nm². It may react sooner. The adsorbate's atoms vibrate harmonically on a rigid slab, with imaginary modes and those under 50 cm⁻¹ raised to that, which understates the entropy of what is loosely bound.", "°C": [200, 300, 400], "rev-vdW-DF2_zero_point_change_on_adsorbing_eV": 0.02, "free_energy_of_adsorption_at_10_Pa_eV": {"rev-vdW-DF2": [0.25, 0.47, 0.69], "r²SCAN+rVV10": [0.19, 0.41, 0.63], "optB88-vdW": [0.21, 0.43, 0.65], "RPBE": [0.8, 1.02, 1.24]}, "log10_rate_constant_per_s": {"rev-vdW-DF2": [6.6, 8.0, 9.0], "r²SCAN+rVV10": [5.9, 7.5, 8.5], "optB88-vdW": [6.2, 7.7, 8.7], "RPBE": [12.5, 12.9, 13.1], "range": [6.6, 5.4, 4.6], "range_without_RPBE": [0.7, 0.5, 0.5]}}, "in_rev-vdW-DF2": {"bonded": "Br to 1 Hf", "bonds_to_the_slab_Å": {"Br5–Hf(s)": [2.78]}, "own_bonds_Å": {"C1–H2": 1.09, "C1–H3": 1.09, "C1–H4": 1.09, "C1–Br5": 2.0}, "bader_charge_e": -0.05, "bader_charges_e": {"C1": -0.03, "H2": 0.07, "H3": 0.05, "H4": 0.06, "Br5": -0.19}, "work_function_eV": {"clean": 4.4, "with_it": 3.76}, "d_band_centre_of_the_bonded_atoms_when_clean_eV": 1.36, "largest_move_of_a_slab_atom_Å": 0.09, "wavenumbers_cm-1": "23 47 59 105 116 145 504 910 910 1247 1398 1407 2978 3098 3104", "poses_and_their_eV_above_it_on_the_structures_mesh": [["Br to 1 Hf", 0.0], ["Br to 1 Hf", 0.03]], "structure_Å": "C1 0.00 0.00 3.27; H2 0.51 0.93 3.01; H3 -0.19 -0.09 4.35; H4 0.51 -0.87 2.85; Br5 -1.79 0.07 2.40; Hf(s) -1.48 0.38 -0.35"}, "run_times": ["a search for a fragment's poses with the learned potential PET-MAD (53 atoms): 81 s on 16 vCPUs (AMD EPYC).", "relaxations with a learned potential, and not DFT (53 atoms): 12 s on one shared H100.", "rev-vdW-DF2 relaxation of a slab, 4 runs (48 to 53 atoms): 69 to 270 s each on 16 vCPUs (AMD EPYC, Intel Xeon).", "rev-vdW-DF2 single point on a slab, with a search for lower electronic states, 3 runs (48 to 53 atoms): 25 to 248 s each on 16 vCPUs (Intel Xeon).", "r²SCAN+rVV10 single point on a slab, with a search for lower electronic states, 2 runs (48 to 53 atoms): 90 to 113 s each on 16 vCPUs (AMD EPYC).", "optB88-vdW single point on a slab, with a search for lower electronic states, 2 runs (48 to 53 atoms): 50 s each on 16 vCPUs (AMD EPYC, Intel Xeon).", "RPBE single point on a slab, with a search for lower electronic states, 2 runs (48 to 53 atoms): 24 to 72 s each on 16 vCPUs (AMD EPYC, Intel Xeon).", "rev-vdW-DF2 force constants of an adsorbate by finite differences in the DFT code (53 atoms): 309 s on 16 vCPUs (AMD EPYC)."]}